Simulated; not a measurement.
{"fragment": "Ti(N(CH3)2)", "formula": "TiC2H6N", "covered_by": "C*, 12 in the cell, or 8.6 a nm²", "face": "Al₃Ti(110)", "about": "Part of a network of reactions for the thermal atomic layer deposition of Al3Ti on itself. The slab was cut from the crystal at rev-vdW-DF2's lattice (a = 3.833, c = 8.610 Å), and is 8.1 Å thick, with its lowest 57% of atoms held and Al outermost. In rev-vdW-DF2 it had the lowest surface energy of 23 endings of 9 low-index faces that aren't polar, each in its smallest cell, at chemical potentials midway between those of the film's equilibria with its two neighbouring solids. In rev-vdW-DF2's tests of this slab with Cl, CO and an adatom, a finer k-mesh than the energies' moved an energy of adsorption by up to 0.03 eV (1.9%), a wider cell (where the site was the same) by 0.007 eV (0.5%), and more held layers by 0.07 eV (4.5%), where the percentages are of those energies' mean size.", "method": "Plane-wave PAW DFT in our DFT code. rev-vdW-DF2 made the structures and vibrations, from starts that learned potentials proposed, and r²SCAN+rVV10, optB88-vdW and RPBE are single points on those structures. optB88-vdW is close kin to rev-vdW-DF2, so their agreement shows little. RPBE has no dispersion, so it binds large fragments too weakly, to the slab and to each other. A star marks what is adsorbed. Energies are electronic, with no zero-point energy unless they say so. PET-MAD ran with D3 dispersion. The slab is Al66Ti18, with its lowest 48 atoms held, in a cell of 1.40 nm² by 25 Å, with a dipole correction. Its k-mesh is 2×2 shifted for structures and 3×3 shifted for energies, which are extrapolated from a Gaussian smearing of 0.2 eV. Each energy had a search for lower electronic states. rev-vdW-DF2's also tested for a magnet, and the other methods have spin only where it found one. In a bond or a structure the slab's atoms are marked (s) and the layer's (l), and z is from the slab's highest atom under the layer alone. Atoms count as bonded within 1.22 times the sum of their covalent radii plus 0.1 Å, and hollows of different stacking aren't told apart. Wavenumbers are with the slab held still, so by the reduced mass the stretch of a bond to one of its atoms is too low, by up to about half where that atom is much the lighter. The layer is held still too, so the stretch of a heavy atom's bond to one of its light atoms can be several times too low. The layer's copies are spectators, and whatever the equation names is added to them. Every structure has that same count, which stay whole on the slab but are arranged anew, and its energy is taken against the layer alone, as its own search arranged it, which needn't be the lowest way. What is added can squeeze the spectators into the rest of a small cell, which can cost more than on a wide face at this coverage. Only a metal atom that is added, bare or in a complex, may bond to spectators, and not if one of its ligands is their like. Any other bond to one counts as another species, and so as another step. Whether such a layer would form, or last at a process's temperature, isn't tested here.", "the_layer_alone_in_rev-vdW-DF2": {"copies_by_their_bonds": {"C to 4 Al and 1 Ti": 6, "C to 4 Al and 2 Ti": 3, "C to 3 Al and 1 Ti": 2, "C to 3 Al and 2 Ti": 1}, "copies_under_a_slab_atom": 6, "it_rebuilds_the_face": "It moves atoms of the slab by up to about 1.6 Å."}, "known_errors": ["Against 9 binding energies of H, O and small molecules on Ru, Rh and Ir, derived from measurements, the mean absolute error was 0.33 eV (29% of the mean size) in rev-vdW-DF2, 0.49 (43%) in r²SCAN+rVV10, 0.33 (29%) in optB88-vdW and 0.29 (25%) in RPBE. In rev-vdW-DF2, all of them were too strong. RPBE's error is mostly that of NH₃ and two alkanes, which it binds too weakly or not at all. In rev-vdW-DF2, 7 differences between them of over 0.2 eV (0.61 on average) were 25% off, and 100% had the right sign. So rev-vdW-DF2 missed our pass mark (0.2 eV and 25%, with differences under 50% off and 85% right in sign). Trends between faces are barely tested. No measured case had a halogen, a precursor or a large ligand, or was on Mo or a compound.", "In all 26 whole reactions that were checked against tabulated enthalpies (of metal halides, carbonyls and RuO₄), all four methods put the way from the gaseous precursor to the film too far uphill, by a mean 1.6 to 1.9 eV a molecule (47% to 57% of the mean size). Their spread doesn't show this error, and how it's shared among the steps is unknown.", "That check is of clean faces. Among spectators only two values were checked, water's binding among O on Ru and CO's barrier to burning among O on Rh (with 0.44 of a layer, against the measured 0.5), and the mean absolute error was 0.18 eV (20% of the mean size) in rev-vdW-DF2, 0.33 (37%) in r²SCAN+rVV10, 0.18 (21%) in optB88-vdW and 0.27 (30%) in RPBE. These are too few for a pass.", "A lower arrangement may exist. A fragment that is no step's reactant has seldom had such a start.", "Of 161 random states and tops on covered faces, a search twice as long from another seed found one lower by over 0.1 eV for 29 (18%), by 1.12 eV at most, and only a higher one for 25. It found one for 1 of the 2 that had none.", "In 14 random cases with no spin in the narrower cells, VASP's r²SCAN+rVV10 gave the saddles' heights over their two ends within 0.008 eV of this program's on average (1.0% of their mean size), and 0.04 eV at worst."], "search": "The learned potential PET-MAD relaxed 124 starts, and then 96 changes to the lowest. Some were set aside, as two spectators came within bonding distance (37 starts); one of the slab's atoms left its site (13 starts). Another learned potential relaxed the lowest again. DFT relaxed 5 of the proposed structures.", "reaction": "Ti(solid) + 2 CH4(g) + NH3(g) → Ti(N(CH3)2)* + 2.5 H2(g)", "its_energy_eV": {"covered": {"rev-vdW-DF2": -0.88, "r²SCAN+rVV10": -0.85, "optB88-vdW": -1.04, "RPBE": 0.19, "range": "1.23 eV, 166% of their mean size (0.19 eV without RPBE)", "signs": "differ, but only by RPBE's"}, "clean": {"rev-vdW-DF2": 1.13, "r²SCAN+rVV10": 1.06, "optB88-vdW": 1.05, "RPBE": 2.05}}, "rise_from_the_clean_face_eV": {"rev-vdW-DF2": -2.02, "r²SCAN+rVV10": -1.9, "optB88-vdW": -2.09, "RPBE": -1.86, "range": "0.23 eV, 12% of their mean size (0.19 eV without RPBE)", "signs": "agree"}, "in_rev-vdW-DF2": {"bonded": "Ti to 4 Al and 1 Ti; N to 1 Al; Ti to a spectator's C (×2)", "bonded_on_the_clean_face": "Ti to 4 Al and 1 Ti; N to 1 Al", "bonds_to_the_slab_Å": {"Ti1–Al(s)": [2.6, 2.61, 2.73, 2.88], "Ti1–Ti(s)": [3.15], "N6–Al(s)": [1.96]}, "own_bonds_Å": {"Ti1–N6": 2.14, "C2–N6": 1.48, "N6–C7": 1.48}, "bader_charge_e": "not given, as its basins were doubtful", "work_function_eV": {"the_layer_alone": 4.14, "with_it": 3.79}, "to_the_nearest_spectators_Å": ["Ti1–C(l) 2.01", "Ti1–C(l) 2.02", "N6–C(l) 3.47"], "structure_Å": "Ti1 0.00 0.00 -0.13; C2 1.23 2.03 1.96; H3 1.31 1.35 2.82; H4 1.19 3.07 2.33; H5 2.14 1.92 1.35; N6 0.04 1.71 1.15; C7 -1.18 1.87 1.98; H8 -2.08 1.60 1.42; H9 -1.29 2.91 2.33; H10 -1.12 1.22 2.88; Ti(s) -2.00 -0.56 -2.50; Al(s) 0.76 -0.84 -2.61; Al(s) -0.12 2.57 -0.60; Al(s) 1.90 -1.78 -0.12; Al(s) -0.43 -2.67 -1.12; C(l) 1.78 0.00 -1.05; C(l) -1.10 1.03 -1.48; C(l) -0.24 4.47 -0.95"}, "doubts": ["Some of these results are doubtful; see the notes after them."], "notes_on_the_results": {"doubts": ["Ti(N(CH3)2)*, with the layer, moves an atom of the slab by about 1.97 Å, so it doesn't simply lie on the face as that was cut.", "Ti(N(CH3)2)* on the clean face had the program's warning on its electronic state: unconfirmed state."]}, "run_times": ["a search for a fragment's layers with the learned potential PET-MAD (108 atoms): 3,898 s on 16 vCPUs (AMD EPYC).", "anneals by molecular dynamics, and relaxations with a learned potential, and not DFT (96 atoms): 71 s on one shared H100.", "relaxations with a learned potential, and not DFT, 2 runs (96 to 106 atoms): 2 s each on one shared H100.", "rev-vdW-DF2 relaxation of a slab in our DFT code, 10 runs (96 to 106 atoms): 70 to 631 s each on 16 vCPUs (AMD EPYC, Intel Xeon).", "rev-vdW-DF2 single point on a slab in our DFT code, with a search for lower electronic states, 7 runs (96 to 106 atoms): 21 to 338 s each on 16 vCPUs (AMD EPYC, Intel Xeon).", "a search for a fragment's poses with the learned potential PET-MAD (94 atoms): 419 s on 16 vCPUs (AMD EPYC).", "a search for a fragment's poses among spectators with the learned potential PET-MAD (106 atoms): 1,463 s on 16 vCPUs (AMD EPYC).", "r²SCAN+rVV10 single point on a slab in our DFT code, with a search for lower electronic states, 3 runs (96 to 106 atoms): 82 to 292 s each on 16 vCPUs (AMD EPYC, Intel Xeon).", "optB88-vdW single point on a slab in our DFT code, with a search for lower electronic states, 3 runs (96 to 106 atoms): 39 to 63 s each on 16 vCPUs (AMD EPYC, Intel Xeon).", "RPBE single point on a slab in our DFT code, with a search for lower electronic states, 3 runs (96 to 106 atoms): 21 to 84 s each on 16 vCPUs (AMD EPYC, Intel Xeon).", "rev-vdW-DF2 force constants of an adsorbate by finite differences in our DFT code, 2 runs (106 atoms): 550 to 1,736 s each on 16 vCPUs (Intel Xeon)."]}